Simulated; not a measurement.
{"fragment": "RuCl2(CO)3", "formula": "RuC3O3Cl2", "covered_by": "Cl*, 4 in the cell, or 3.7 a nm²", "face": "RuAl(100)", "about": "Part of a network of reactions for the thermal atomic layer deposition of RuAl on itself. The slab was cut from the crystal at rev-vdW-DF2's lattice (a = 2.993 Å), and is 8.8 Å thick, with its lowest 57% of atoms held and Al outermost. In rev-vdW-DF2 it had the lowest surface energy of 8 endings of 5 low-index faces that aren't polar, each in its smallest cell, at chemical potentials midway between those of the film's equilibria with its two neighbouring solids. In rev-vdW-DF2's tests of this slab with Cl, CO and an adatom, a finer k-mesh than the energies' moved an energy of adsorption by up to 0.02 eV (0.9%), a wider cell (where the site was the same) by 0.02 eV (0.9%), and more held layers by 0.02 eV (1.2%), where the percentages are of those energies' mean size.", "method": "Plane-wave PAW DFT in our DFT code. rev-vdW-DF2 made the structures and vibrations, from starts that learned potentials proposed, and r²SCAN+rVV10, optB88-vdW and RPBE are single points on those structures. optB88-vdW is close kin to rev-vdW-DF2, so their agreement shows little. RPBE has no dispersion, so it binds large fragments too weakly, to the slab and to each other. A star marks what is adsorbed. Energies are electronic, with no zero-point energy unless they say so. PET-MAD ran with D3 dispersion. The slab is Al48Ru36, with its lowest 48 atoms held, in a cell of 1.07 nm² by 27.5 Å, with a dipole correction. Its k-mesh is 2×2 shifted for structures and 3×3 for energies, which are extrapolated from a Gaussian smearing of 0.2 eV. Each energy had a search for lower electronic states. rev-vdW-DF2's also tested for a magnet, and the other methods have spin only where it found one. In a bond or a structure the slab's atoms are marked (s) and the layer's (l), and z is from the slab's highest atom under the layer alone. Atoms count as bonded within 1.22 times the sum of their covalent radii plus 0.1 Å, and hollows of different stacking aren't told apart. Wavenumbers are with the slab held still, so by the reduced mass the stretch of a bond to one of its atoms is too low, by up to about half where that atom is much the lighter. The layer is held still too, so the stretch of a heavy atom's bond to one of its light atoms can be several times too low. The layer's copies are spectators, and whatever the equation names is added to them. Every structure has that same count, which stay whole on the slab but are arranged anew, and its energy is taken against the layer alone, as its own search arranged it, which needn't be the lowest way. What is added can squeeze the spectators into the rest of a small cell, which can cost more than on a wide face at this coverage. Only a metal atom that is added, bare or in a complex, may bond to spectators, and not if one of its ligands is their like. Any other bond to one counts as another species, and so as another step. Whether such a layer would form, or last at a process's temperature, isn't tested here.", "the_layer_alone_in_rev-vdW-DF2": {"copies_by_their_bonds": {"Cl to 1 Al": 3, "Cl to 2 Al": 1}}, "known_errors": ["Against 9 binding energies of H, O and small molecules on Ru, Rh and Ir, derived from measurements, the mean absolute error was 0.33 eV (29% of the mean size) in rev-vdW-DF2, 0.49 (43%) in r²SCAN+rVV10, 0.33 (29%) in optB88-vdW and 0.29 (25%) in RPBE. In rev-vdW-DF2, all of them were too strong. RPBE's error is mostly that of NH₃ and two alkanes, which it binds too weakly or not at all. In rev-vdW-DF2, 7 differences between them of over 0.2 eV (0.61 on average) were 25% off, and 100% had the right sign. So rev-vdW-DF2 missed our pass mark (0.2 eV and 25%, with differences under 50% off and 85% right in sign). Trends between faces are barely tested. No measured case had a halogen, a precursor or a large ligand, or was on Mo or a compound.", "In all 26 whole reactions that were checked against tabulated enthalpies (of metal halides, carbonyls and RuO₄), all four methods put the way from the gaseous precursor to the film too far uphill, by a mean 1.6 to 1.9 eV a molecule (47% to 57% of the mean size). Their spread doesn't show this error, and how it's shared among the steps is unknown.", "That check is of clean faces. Among spectators only two values were checked, water's binding among O on Ru and CO's barrier to burning among O on Rh (with 0.44 of a layer, against the measured 0.5), and the mean absolute error was 0.18 eV (20% of the mean size) in rev-vdW-DF2, 0.33 (37%) in r²SCAN+rVV10, 0.18 (21%) in optB88-vdW and 0.27 (30%) in RPBE. These are too few for a pass.", "A lower arrangement may exist. A fragment that is no step's reactant has seldom had such a start.", "Of 161 random states and tops on covered faces, a search twice as long from another seed found one lower by over 0.1 eV for 29 (18%), by 1.12 eV at most, and only a higher one for 25. It found one for 1 of the 2 that had none.", "In 14 random cases with no spin in the narrower cells, VASP's r²SCAN+rVV10 gave the saddles' heights over their two ends within 0.008 eV of this program's on average (1.0% of their mean size), and 0.04 eV at worst."], "search": "The learned potential PET-MAD relaxed 56 starts, and then 32 changes to the lowest. The starts brought the free molecule down onto the layer or into a hole in it, or took its poses from the clean face, so a lower form may lie behind a barrier. Some were set aside, as it bonded to a spectator (13 starts); it broke up (1 start). Another learned potential relaxed the lowest again. DFT relaxed 5 of the proposed structures.", "reaction": "RuCl2(CO)3(g) → RuCl2(CO)3*", "its_energy_eV": {"covered": {"rev-vdW-DF2": -4.1, "r²SCAN+rVV10": -4.33, "optB88-vdW": -4.28, "RPBE": -2.25, "range": "2.08 eV, 56% of their mean size (0.23 eV without RPBE)", "signs": "agree"}, "clean": {"rev-vdW-DF2": -4.45, "r²SCAN+rVV10": -4.58, "optB88-vdW": -4.62, "RPBE": -3.24}}, "rise_from_the_clean_face_eV": {"rev-vdW-DF2": 0.35, "r²SCAN+rVV10": 0.24, "optB88-vdW": 0.33, "RPBE": 0.98, "range": "0.74 eV, 156% of their mean size (0.11 eV without RPBE)", "signs": "agree"}, "entrance": "PET-MAD pressed the molecule through the layer onto the slab and lifted it off in several ways, and DFT relaxed only the highest point of the lowest one or two, with the height of its centre held and springs that keep its bonds from stretching far, which can raise it. A point whose layer then moved by over 0.8 Å is passed over, so the easiest way in may be lower. It lay 2.3 Å from the slab, and at -2.03 eV against the free molecule in rev-vdW-DF2. So no clear barrier over the gas was seen, but the potential may hide one further in. In rev-vdW-DF2 it takes 1.0 eV/Å to hold it there, so it's on a steep slope, and the top lies elsewhere.", "in_rev-vdW-DF2": {"bonded": "Ru to 1 Al; O to 1 Al (×2); Cl to 1 Al (×2)", "bonded_on_the_clean_face": "Ru to 1 Al; O to 1 Al; Cl to 1 Al (×2)", "bonds_to_the_slab_Å": {"Ru1–Al(s)": [2.71], "O5–Al(s)": [2.19], "O7–Al(s)": [2.18], "Cl8–Al(s)": [2.32], "Cl9–Al(s)": [2.32]}, "own_bonds_Å": {"Ru1–C2": 2.02, "C2–O3": 1.14, "Ru1–C4": 1.83, "C4–O5": 1.18, "Ru1–C6": 1.83, "C6–O7": 1.18, "Ru1–Cl8": 2.52, "Ru1–Cl9": 2.53}, "bader_charge_e": -1.71, "bader_charges_e": {"Ru1": 0.55, "C2": 1.0, "O3": -1.08, "C4": 0.84, "O5": -1.24, "C6": 0.85, "O7": -1.23, "Cl8": -0.7, "Cl9": -0.7}, "work_function_eV": {"the_layer_alone": 5.47, "with_it": 5.09}, "to_the_nearest_spectators_Å": ["O7–Cl(l) 3.23", "O7–Cl(l) 3.50", "Cl8–Cl(l) 3.61"], "structure_Å": "Ru1 0.00 0.00 2.57; C2 -0.37 -0.07 4.56; O3 -0.29 -0.05 5.70; C4 1.01 1.49 2.29; O5 1.67 2.43 1.99; C6 1.51 -0.99 2.27; O7 2.46 -1.61 1.96; Cl8 -1.35 -2.10 2.22; Cl9 -2.10 1.37 2.21; Al(s) 0.33 0.06 -0.12; Al(s) 1.97 2.56 -0.17; Al(s) 2.81 -1.61 -0.19; Al(s) -1.33 -2.39 -0.08; Al(s) -2.17 1.67 -0.08; Cl(l) 4.65 0.75 2.13; Cl(l) 5.55 -3.25 2.15; Cl(l) -1.76 -5.67 1.82"}, "doubts": ["Some of these results are doubtful; see the notes after them."], "notes_on_the_results": {"doubts": ["In rev-vdW-DF2 2 of 5 starts of RuCl2(CO)3* on the clean face didn't stay as they were. The lowest of those became Ru(CO)3* + 2 Cl*, 1.53 eV below the given state, which may be short-lived.", "On PET-MAD 28 of 112 starts of RuCl2(CO)3* on the clean face broke up, so it may split as it lands. Its state is only the lowest that stayed whole."]}, "run_times": ["a search for a fragment's layers with the learned potential PET-MAD (104 atoms): 2,814 s on 16 vCPUs (AMD EPYC).", "anneals by molecular dynamics, and relaxations with a learned potential, and not DFT (88 atoms): 114 s on one shared H100.", "relaxations with a learned potential, and not DFT, 2 runs (88 to 97 atoms): 1 to 2 s each on one shared H100.", "rev-vdW-DF2 relaxation of a slab in our DFT code, 10 runs (88 to 97 atoms): 53 to 302 s each on 16 vCPUs (AMD EPYC, Intel Xeon).", "rev-vdW-DF2 single point on a slab in our DFT code, with a search for lower electronic states, 5 runs (88 to 97 atoms): 24 to 620 s each on 16 vCPUs (AMD EPYC, Intel Xeon).", "a search for a fragment's poses with the learned potential PET-MAD (93 atoms): 1,838 s on 16 vCPUs (Intel Xeon).", "a search for a fragment's poses among spectators with the learned potential PET-MAD (97 atoms): 898 s on 16 vCPUs (Intel Xeon).", "r²SCAN+rVV10 single point on a slab in our DFT code, with a search for lower electronic states, 3 runs (88 to 97 atoms): 219 to 449 s each on 16 vCPUs (AMD EPYC, Intel Xeon).", "optB88-vdW single point on a slab in our DFT code, with a search for lower electronic states, 3 runs (88 to 97 atoms): 60 to 339 s each on 16 vCPUs (AMD EPYC, Intel Xeon).", "RPBE single point on a slab in our DFT code, with a search for lower electronic states, 3 runs (88 to 97 atoms): 31 to 449 s each on 16 vCPUs (AMD EPYC, Intel Xeon).", "rev-vdW-DF2 force constants of an adsorbate by finite differences in our DFT code, 2 runs (97 atoms): 328 to 819 s each on 16 vCPUs (AMD EPYC, Intel Xeon).", "rev-vdW-DF2 relaxation with a molecule's height held in our DFT code, with the learned potential PET-MAD choosing the steps (97 atoms): 975 s on 16 vCPUs (Intel Xeon)."]}